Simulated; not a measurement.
{"formula": "TiFeP", "space_group": "P2_1/m", "property": "Bader charges", "method": {"name": "r²SCAN, with Bader's analysis of the density", "program": "our DFT code", "known_error": "In our tests on over 100 crystals, our DFT code's and VASP's mean charges of an element differed by 0.01 e in the median, and by about 0.3 e at most, in perchlorates, where our DFT code's match a calculation with all the electrons."}, "notes": ["Sites are numbered by element in the order of the structure's list, and are given only where an element's atoms differ by 0.05 e or more.", "A Bader charge is not an oxidation state: in a salt it's usually smaller, and in an alloy it also counts how the atoms share the space.", "Our own script averages the atoms' charges, and gives any maximum of the density on a bond between two like atoms of a non-metal or metalloid to those atoms.", "Electrons between the atoms, as in an electride, count as an atom's unless the density has a maximum there.", "The remaining notes are on the crystal's structure and ground state.", "r²SCAN puts the magnetic metals Cr, Fe and Co too low in energy beside many of their compounds, so one that has been made can seem unstable, most of all where that element is among its competing phases.", "r²SCAN can give a metal moments that are too large, or that the real one lacks, and can choose the wrong order."], "structure": {"cell": {"a": 6.193, "b": 3.417, "c": 10.655, "beta": 90.15}, "sites": [["Ti", "2e", 0.032, 0.25, 0.2139], ["Ti", "2e", 0.536, 0.25, 0.1164], ["Ti", "2e", 0.6497, 0.25, 0.4173], ["Fe", "2e", 0.009, 0.25, 0.5878], ["Fe", "2e", 0.1371, 0.25, 0.957], ["Fe", "2e", 0.633, 0.25, 0.706], ["P", "2e", 0.2455, 0.25, 0.4178], ["P", "2e", 0.2645, 0.25, 0.7513], ["P", "2e", 0.7564, 0.25, 0.9141]], "relaxed_in": "r²SCAN", "starting_structure": "a calculated one from the Alexandria database"}, "values": {"mean_charges_e": {"Ti": 1.41, "Fe": 0.06, "P": -1.48}, "charges_of_unlike_sites_e": {"Fe1": 0.1, "Fe2": 0.05, "Fe3": 0.04, "P1": -1.41, "P2": -1.54, "P3": -1.48}, "mean_basin_volumes_Å3": {"Ti": 9.4, "Fe": 11.4, "P": 16.8}}, "ground_state": {"method": "r²SCAN", "program": "our DFT code", "energy_above_hull_meV_per_atom": 21, "magnetic_order": "ferrimagnetic"}, "notes_on_the_results": {"notes": ["The remaining notes are on the crystal's structure and ground state.", "The crystal lies 21 meV per atom above another structure of this formula, one from the Materials Project in space group P-62m."]}, "run_times": {"this_property": ["Our DFT code, r²SCAN single point with Bader charges (18 atoms, 396 k-points, spin-polarised): 79 s on 16 vCPUs (Intel Xeon)."]}}